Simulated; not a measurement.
{"what": "Modifying a surface, as before an etch: added HBr, on bare amorphous HfO₂", "coverage": "6 HBr molecules in the cell, which is 5.0 per nm²", "series": "The coverage changes, through 1, 3, 6, 9 and 12 in the cell.", "method": "Plane-wave PAW DFT in our DFT code, with a smooth cutoff centred on 570 eV, a Γ-centred 2×2 mesh, a dipole correction, and Gaussian smearing of 0.02 eV, extrapolated to zero. Slabs and gases were relaxed in r²SCAN+rVV10. RPBE, rev-vdW-DF2 and HSE06 are single points on the r²SCAN+rVV10 structures and lattice, and of those only rev-vdW-DF2 has dispersion. The cell keeps the untreated lattice, so a modified layer can be strained. Energies have no zero-point, thermal or spin–orbit terms, and none is a barrier. Each slab's energy had a search for lower electronic states, spin-polarised ones included (a lighter one in HSE06). Each gas is the lowest of a few shapes, in each functional's own lowest spin, which needn't be the measured ground state.", "starting_surface": "Hf₂₈H₆O₅₉, over 119.5 Å². The slab was cut from a glass that the learned potential PET-MAD-S 1.6 quenched from the melt, and that r²SCAN+rVV10 relaxed to zero stress. Its lower part is held, and carries three split water molecules. That potential placed the water, and annealed the slab, and r²SCAN+rVV10 then chose among several forms. This is one patch of 1.2 nm² of one glass, whose sites differ from each other and from other patches'.", "search": "Basin hopping with short anneals, on the learned potentials PET-MAD-XS and PET-MAD-S (1.6), which have no spin, tried 9,713 structures, with the added atoms on the surface, in its bonds and beneath it. From the lowest, 200 more were tried on another learned potential. The lowest structures at a neighbouring coverage (after a further search) and with other added elements were also tried here, first on a learned potential. The structure shown was missed by this coverage's own search, and made from the lowest with another element in the added one's place. The surface's own atoms could move, but none was added or lost. A structure didn't count if a molecule had come off (but for a hydride that hydrogen bonds hold), if two like added atoms had bonded, if one lay among the held atoms, or if it stood over 6 Å above the starting top. DFT calculated 20 of them and relaxed 17, with PET-MAD-S choosing the optimiser's steps. The lowest in this cell needn't be the real surface's form, nor one that it can reach.", "known_errors": "This surface's values haven't been checked against measurements. On elemental metals, r²SCAN+rVV10 overbound 14 measured adatoms by a mean 12% of their bonds (0.41 eV), and RPBE erred by 5%. Against nine measured enthalpies of reactions among main-group gases, the bare electronic energies were off by a mean 2% (0.16 eV) in r²SCAN+rVV10, 8% in RPBE, 5% in rev-vdW-DF2 and 2% in HSE06. Against four of tungsten's fluorides, which also lack spin–orbit coupling, r²SCAN+rVV10 overbound by a mean 7% (0.9 eV). Removal energies haven't been checked against measurements, and aren't etch rates. They can jump by several eV between coverages, with how well the hole heals. Of about 1,600 whose remaining atoms another calculation also reached, a fifth were over 10% lower with the rest in its lowest known form. RPBE's removal energies can be far below the others'. In one test each on Si, TiN and HfO₂, relaxing the slabs in RPBE at its own volume raised them by 1, 5 and 19% (up to 0.65 eV), which closed under a fifth of that difference. A second search, twice as hard and from another seed, ended over 0.05 eV a cell above or below the first in 3 of 78 plain overlayers, and in 33 of 76 rebuilt layers. Those 33 differed by a median 3% of the mean reaction energy (0.04 eV), and four by over 10%. On the same structures and one k-point, VASP differed from our DFT code by a mean 0.7% in both 173 reaction energies (0.01 eV) and 100 removal energies (0.03 eV). Lower structures can still have been missed. A rebuilt layer's shift of levels depends on the structure that its search ended in, which all the methods share. In 76 such layers a second search moved it by a mean 22% (0.24 eV) in r²SCAN+rVV10, and by up to 2 eV, with a change of sign. It moved 78 plain overlayers' shifts by a mean 4%, and seven of those by 0.05 to 0.5 eV.", "lowest_structure_in_r²SCAN+rVV10": "Back bonds broken in the cell: 6. Added atoms that lie beneath a neighbour, other than H on N, O or a halogen: 0. Atoms other than H, N, O, S and halogens that lie over 1.2 Å from the starting places that they best match: 1 Hf (up to 5.1 Å). Still whole: 0 of the 6 HBr. New bonds among the surface's own atoms: 4 Hf–O. Formed, and still on the surface: 1 H₂O (1 bonded to an atom of the surface).", "reaction_energies_eV (negative is downhill)": [{"reaction": "HBr(g) → HBr(surface, split or whole)", "mean_from_the_starting_surface": {"r²SCAN+rVV10": -1.75, "RPBE": -0.9, "rev-vdW-DF2": -1.5, "HSE06": -1.4}, "methods_on_its_sign": "they agree", "mean_from_3_to_6_in_the_cell": {"r²SCAN+rVV10": -1.33, "RPBE": -0.62, "rev-vdW-DF2": -1.15, "HSE06": -0.99}}], "taking_off_an_atom": {"about": "The energy to take one atom of the surface into the gas, alone or with ligands from within 5 Å. PET-MAD-S ranked up to 12 unlike atoms that have enough within that reach, mostly with only their own and the nearest others, and DFT relaxed what the easiest of those left behind. That had no further search, so each value is an upper bound on its reaction's energy in this cell. A lone atom was taken from a modified site. Bonds and moves are net changes, since a like atom can drop into the hole. Only these products were tried.", "from_this_surface": [{"leaves_as": "HfBr₄(g)", "its_unpaired_electrons_in_r²SCAN+rVV10": 0, "energy_eV": {"r²SCAN+rVV10": 4.81, "RPBE": 1.27, "rev-vdW-DF2": 4.01, "HSE06": 3.05}, "methods_on_the_sign": "they agree", "bonds_cut": {"Hf–O": 3, "Hf–Br": 3}, "net_bonds_gained_by_the_rest": {"Hf–O": -2}, "its_ligands": "It had 3 of its 4 ligands, and took 1 from other atoms.", "atoms_tried": 2, "largest_move_of_the_rest_Å": 3.28}, {"leaves_as": "H₂O(g)", "its_unpaired_electrons_in_r²SCAN+rVV10": 0, "energy_eV": {"r²SCAN+rVV10": 1.56, "RPBE": 0.77, "rev-vdW-DF2": 1.36, "HSE06": 1.23}, "methods_on_the_sign": "they agree", "bonds_cut": {"Hf–O": 1}, "its_ligands": "It had 2 of its 2 ligands already.", "atoms_tried": 12, "largest_move_of_the_rest_Å": 0.28}]}, "the_modified_layer": {"about": "All in r²SCAN+rVV10, as means over each group. For the surface's own atoms, two numbers are the values before and after the modification. Bonds are judged by distance. A back bond joins two of the starting surface's atoms, other than H and terminal groups, and counts as broken once it's 25% longer or another atom has gone into it. ICOHP (more negative for a stronger covalent bond, and not a bond energy) and the bond order ICOBI come from our DFT code's own, still provisional projection, and compare only between bonds of the same elements. Bader's charges are left out where their basins are in doubt. Löwdin's depend on the projection, and show only trends.", "added_atoms": [{"atoms": "3 Br, bonded to 2 Hf", "height_over_those_Å": 1.73, "Bader_charge_e": -0.65, "Löwdin_charge_e": -0.28, "Br–Hf": {"length_Å": 2.788, "range_Å": [2.65, 2.92], "ICOHP_eV": -2.93, "ICOBI": 0.49}}, {"atoms": "3 Br, bonded to 1 Hf", "height_over_those_Å": 2.08, "Bader_charge_e": -0.66, "Löwdin_charge_e": -0.37, "Br–Hf": {"length_Å": 2.637, "range_Å": [2.53, 2.71], "ICOHP_eV": -4.09, "ICOBI": 0.73}}, {"atoms": "6 H, bonded to 1 O", "height_over_those_Å": 0.33, "Bader_charge_e": 0.61, "Löwdin_charge_e": 0.4, "H–O": {"length_Å": 0.976, "ICOHP_eV": -9.05, "ICOBI": 0.74}}], "lowest_and_highest_added_atom_over_the_starting_top_Å": [-2.15, 2.51], "mean_distance_to_the_nearest_like_added_atom_Å": {"H": 2.25, "Br": 3.78}, "the_surface's_atoms": [{"atoms": "4 Hf, bonded to 1 Br of the added atoms", "rise_Å": -0.04, "Bader_charge_e": [2.66, 2.67], "change_of_Löwdin_charge_e": -0.08, "back_bonds_an_atom": {"before": 5.2, "kept": 5.0, "broken": 0.2, "new": {"O": 0.5}}, "kept_back_bonds": {"to": "O", "length_Å": [2.085, 2.135], "ICOHP_eV": [-5.26, -4.63], "ICOBI": [0.672, 0.569]}}, {"atoms": "1 Hf, bonded to 2 Br of the added atoms", "rise_Å": 0.16, "Bader_charge_e": [2.65, 2.65], "change_of_Löwdin_charge_e": -0.1, "back_bonds_an_atom": {"before": 5.0, "kept": 5.0}, "kept_back_bonds": {"to": "O", "length_Å": [2.046, 2.148], "ICOHP_eV": [-5.66, -4.4], "ICOBI": [0.724, 0.557]}}, {"atoms": "1 Hf, bonded to 3 Br of the added atoms", "rise_Å": 1.45, "Bader_charge_e": [2.67, 2.55], "change_of_Löwdin_charge_e": -0.16, "back_bonds_an_atom": {"before": 6.0, "kept": 1.0, "broken": 5.0, "new": {"O": 2.0}}, "kept_back_bonds": {"to": "O", "length_Å": [2.026, 2.07], "ICOHP_eV": [-6.24, -5.04], "ICOBI": [0.77, 0.627]}}, {"atoms": "4 O, bonded to 1 H of the added atoms", "rise_Å": -0.28, "Bader_charge_e": [-1.31, -1.32], "change_of_Löwdin_charge_e": 0.0, "back_bonds_an_atom": {"before": 2.5, "kept": 2.0, "broken": 0.5, "new": {"Hf": 0.2}}, "kept_back_bonds": {"to": "Hf", "length_Å": [2.13, 2.269], "ICOHP_eV": [-5.34, -3.51], "ICOBI": [0.708, 0.424]}}, {"atoms": "1 O, bonded to 2 H of the added atoms", "rise_Å": 0.82, "Bader_charge_e": [-1.3, -1.25], "change_of_Löwdin_charge_e": 0.08, "back_bonds_an_atom": {"before": 2.0, "kept": 1.0, "broken": 1.0}, "kept_back_bonds": {"to": "Hf", "length_Å": [2.006, 2.211], "ICOHP_eV": [-6.3, -3.8], "ICOBI": [0.829, 0.423]}}], "broken_back_bonds_in_the_cell": 6}, "levels_eV": {"about": "The edges are the highest filled and lowest empty levels on the mesh, from the vacuum over the top face. The whole slab's are often states of its untreated back, so the upper half's take only levels with a third or more of their weight above about the starting slab's middle, and can jump by 1 eV or more as a level crosses that share. They are a thin slab's, which may be surface states, and aren't the bulk's ionisation energy or electron affinity.", "edges": {"r²SCAN+rVV10": {"before": {"whole_slab": [-7.07, -2.8], "upper_half": [-7.07, -2.8]}, "after": {"whole_slab": [-7.2, -3.23], "upper_half": [-7.2, -3.23]}}, "HSE06": {"before": {"whole_slab": [-7.76, -2.43], "upper_half": [-7.76, -2.43]}, "after": {"whole_slab": [-7.69, -2.82], "upper_half": [-7.69, -2.82]}}}, "rise_of_the_vacuum_level_over_the_held_atoms'_potential": {"r²SCAN+rVV10": 0.37, "RPBE": 0.41, "rev-vdW-DF2": 0.3, "HSE06": 0.36}}, "other_structures": {"others_that_r²SCAN+rVV10_relaxed_to_within_0.01_to_0.2_eV_a_cell": 0, "some_with_other_sites_or_bonds (which needn't be the next lowest)": [{"r²SCAN+rVV10_energy_above_this_one_eV_a_cell": 0.55, "added_atoms": "6 H bonded to 1 O; 3 Br bonded to 1 Hf; 3 Br bonded to 2 Hf. Broken bonds of the surface's own: 6. New ones: 3."}, {"r²SCAN+rVV10_energy_above_this_one_eV_a_cell": 0.65, "added_atoms": "6 H bonded to 1 O; 3 Br bonded to 2 Hf; 2 Br bonded to 1 Hf; 1 Br bonded to 2 Hf, with at least one of those over 0.6 Å above it. Broken bonds of the surface's own: 6. New ones: 4."}, {"r²SCAN+rVV10_energy_above_this_one_eV_a_cell": 1.02, "added_atoms": "6 H bonded to 1 O; 5 Br bonded to 1 Hf; 1 Br bonded to 2 Hf. Broken bonds of the surface's own: 0. New ones: 1."}]}, "structure": {"about": "Relaxed in r²SCAN+rVV10, in Cartesian Å, and without its 45 deepest atoms.", "cell": [[11.045, 0.0, 0.0], [-0.301, 10.819, 0.0], [0.0, 0.0, 31.0]], "added": ["Br 4.69 9.75 15.65", "H 5.56 2.80 14.36", "H 6.70 1.77 13.99", "Br 7.44 8.06 13.92", "Br 2.94 7.21 13.80", "Br 2.78 2.73 13.62", "Br 8.76 1.50 13.57", "H 2.72 10.39 13.46", "Br 6.02 4.96 12.93", "H 0.79 8.80 12.90", "H 4.18 5.22 11.58", "H 4.76 7.69 10.99"], "others": ["O 5.71 1.93 13.96", "Hf 5.10 9.09 13.24", "O 3.28 10.31 12.67", "O 5.91 10.64 12.45", "Hf 4.83 1.56 11.97", "O 0.86 8.63 11.96", "O 0.88 5.01 11.82", "O 5.44 7.78 11.68", "O 9.43 6.82 11.60", "Hf 1.94 6.74 11.39", "Hf 7.37 6.64 11.36", "Hf 7.92 0.27 11.30", "O 9.60 10.49 11.29", "Hf 1.92 3.27 11.12", "O 3.33 5.32 11.09", "O 6.50 2.00 11.06", "O 1.60 1.16 11.05", "O 7.93 8.71 10.83", "O 8.29 4.75 10.77", "O 3.85 2.81 10.71", "Hf 10.01 8.57 10.67", "Hf 10.26 5.12 10.63", "Hf 2.28 10.17 10.62", "O 4.40 0.23 10.50", "O 2.98 8.12 10.29", "O -0.04 3.13 10.27", "O 8.83 1.75 10.19", "O 0.41 6.90 9.99", "Hf 10.75 1.05 9.98", "O 0.44 9.84 9.72", "Hf 7.43 3.21 9.62", "O 5.79 4.39 9.58", "O 6.70 10.48 9.57", "O 6.80 6.86 9.45", "O 2.05 4.05 9.19", "Hf 4.05 3.95 8.83", "Hf 7.34 8.72 8.77", "O 9.39 8.10 8.75", "O 10.32 5.06 8.65", "Hf 5.27 0.35 8.64", "O 2.78 10.18 8.56", "O 1.01 1.50 8.36", "O 4.17 6.16 8.36", "O 10.00 0.17 8.23", "O 6.85 1.81 8.20", "Hf 3.39 7.98 8.18", "O 5.19 9.05 8.17", "O 4.28 2.08 8.06"]}, "run_times": ["r²SCAN+rVV10 relaxation of the starting surface in our DFT code, with other functionals' single points (93 atoms): 1,091 s on 16 vCPUs (AMD EPYC).", "r²SCAN+rVV10 relaxations of a gas in our DFT code, with other functionals' single points, 3 runs (2 to 5 atoms): 159 to 800 s each on 8 vCPUs (AMD EPYC).", "relaxations with the treatment undone, on the learned potential PET-MAD-S (1.6): 48 s on 16 vCPUs (AMD EPYC 9755).", "HSE06 single points in our DFT code, from r²SCAN+rVV10's states (93 atoms): 49 s on one H200.", "basin hopping on the learned potentials PET-MAD-XS and PET-MAD-S (1.6), 4 runs (105 atoms): 1,824 to 3,385 s each on 16 vCPUs (AMD EPYC, Intel Xeon).", "random changes to structures, with no calculation: 8 s on 4 vCPUs (AMD EPYC).", "relaxations with a learned potential, and not DFT, 5 runs (105 atoms): 2 to 35 s each on one shared H100.", "r²SCAN+rVV10 relaxations of a coverage's candidates in our DFT code, with other functionals' single points, 2 runs (105 atoms): 1,296 to 5,477 s each on 16 vCPUs (AMD EPYC, Intel Xeon).", "r²SCAN+rVV10 relaxations of the surfaces that products leave behind, in our DFT code, with other functionals' single points (100 atoms): 2,852 s on 16 vCPUs (Intel Xeon 6975P-C).", "HSE06 single points in our DFT code, from r²SCAN+rVV10's states (105 atoms): 151 s on one H100."]}